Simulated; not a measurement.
{"formula": "DyMn12", "space_group": "I-4m2", "property": "surface energy and work function", "of": {"face": "(1 1 0)", "terminations": ["2 Mn, with 2 Mn at 0.82 Å and 2 Mn at 1.77 Å beneath it as cut", "DyMn2, with 2 Mn at 1.44 Å beneath it as cut"]}, "method": {"name": "r²SCAN on a slab", "program": "our DFT code", "known_error": "In our r²SCAN tests on four faces of Fe and Ni, work functions were 0.25 to 1.0 eV too low, and Fe's mean surface energy matched measurement; other magnets' are untested."}, "notes": ["The slab was started in the crystal's magnetic order, and no other was tried at the face.", "The surface stress is rough: in our test on one face of a metal, it went from 0.8 to 1.9 N/m with the mesh and the thickness.", "The moments are sizes, for each element's outermost atoms, however deep those lie. Each is within a sphere whose radius is about 0.4 of its atom's shortest bond, so a change in that bond at the face changes the value by that alone.", "The cut breaks 31.0 Mn–Mn (2.51 to 2.89 Å) and 24.8 Dy–Mn (3.13 to 3.44 Å) bonds per nm², for the two new faces together.", "The slab's two sides differ, so its energy and stress are their means, and any pair of numbers is in the order of the terminations.", "The slab is bare and stoichiometric. A learned potential (PET-OMat) chose its cut and starting positions, from which r²SCAN relaxed it, with its middle held. A reconstruction may have been missed, and no other thickness was tried.", "The remaining notes are on the crystal's structure and ground state.", "Dy is calculated as trivalent, with its 4f electrons held in the core, so their moment and levels are left out. Its PAW file is pslibrary's, regenerated with an added f projector that was set by agreement with VASP.", "r²SCAN can give a metal moments that are too large, or that the real one lacks, and can choose the wrong order.", "r²SCAN's large moments on Mn made several metals' volumes over 5% too large in our tests."], "caution": "The crystal's structure or ground state is in some doubt; see the notes after the results.", "values": {"mean_surface_energy_J_per_m2": 1.71, "work_function_eV": [4.03, 3.53], "mean_tensile_surface_stress_averaged_over_directions_N_per_m": 0.8, "outer_atoms_move_out_from_slab_middle_A": [{"Mn": -0.06}, {"Mn": 0.04, "Dy": -0.19}], "moment_within_spheres_of_topmost_atoms_μB": [{"Mn": 4.11}, {"Mn": 3.94}], "their_moment_within_spheres_in_the_crystal_μB": [{"Mn": 3.67}, {"Mn": 3.43}]}, "structure": {"cell": {"a": 9.056, "c": 5.036}, "sites": [["Dy", "2a", 0, 0, 0], ["Mn", "8h", 0.2462, 0.7462, 0.25], ["Mn", "8i", 0.2243, 0, 0.5276], ["Mn", "8i", 0.3518, 0, 0.0363]], "relaxed_in": "r²SCAN", "starting_structure": "a measured one from the Crystallography Open Database", "slab": {"atoms": 52, "thickness_A": 12.8, "surface_cell": {"a": 5.04, "b": 12.81, "gamma": 90.0}}}, "ground_state": {"method": "r²SCAN", "program": "our DFT code", "energy_above_hull_meV_per_atom": 12, "magnetic_order_without_4f_moments": "antiferromagnetic", "kind_of_order_is_decided_in_this_method": false}, "notes_on_the_results": {"notes": ["The remaining notes are on the crystal's structure and ground state.", "Its volume ends 18% larger than in the measured structure from which it began, which is beyond the usual error.", "The crystal's relaxation began in space group I4/mmm with 13 atoms in the primitive cell, and didn't keep that symmetry.", "The magnetic order is undecided, since the runs disagree on how the lowest states rank.", "Against the structure on which the magnetic orders were first compared, the lowest one's relaxation strains the crystal by up to 1.8% and shifts atoms by up to 0.19 Å."]}, "run_times": {"this_property": ["The learned potential PET-OMat, first guess at the structure, which DFT may not use (26 atoms): 9 s on 4 vCPUs (Intel Xeon).", "The learned potential PET-OMat, screening and relaxations of candidate slabs, 3 runs (at most 96 atoms): from 38 s (1 face) to 2.4 min (6 faces) on 16 vCPUs, summing to 4.2 min.", "Our DFT code, r²SCAN relaxation in a fixed cell, 4 runs (spin-polarised, cell with vacuum): from 10 min (52 atoms, 32 k-points, 6 steps) to 29 min (78 atoms, 16 k-points, 8 steps) on 16 vCPUs (Intel Xeon), summing to 69 min.", "Our DFT code, r²SCAN single point, 7 runs (spin-polarised): from 6.0 min (26 atoms, 528 k-points) to 15 min (52 atoms, 55 k-points, cell with vacuum) on 16 vCPUs, summing to 72 min.", "Together these used 39 vCPU-hours.", "These runs were for 4 cuts of its faces together."]}}